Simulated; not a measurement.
{"formula": "P2O5", "space_group": "Fdd2", "property": "point defect", "of": {"defect": "Cl on O's site", "site": ["O", "16b", 0.0842, 0.3062, 0.0188]}, "method": {"name": "r²SCAN supercell at one k-point, searched from several starting structures in PBEsol, corrected for its size, and set against HSE06's band edges", "program": "VASP 6.6.1, with our DFT code for the band edges and the permittivity, and pydefect 0.10.1 for the correction", "known_error": "Twenty donors' levels were 0.15 eV from measured ones on average, but the seven deeper than 0.1 eV were 0.4 off and the worst 1.4; formation energies were 0.5 eV off for Schottky and Frenkel pairs, nearly all in halides, and a like calculation of neutral oxygen vacancies was 0.8 eV off."}, "notes": ["The remaining notes are on the crystal's structure and ground state.", "A real form can lie above another if it is made at high pressure or temperature. DFT can also misrank two forms, as r²SCAN puts rutile above anatase, and hcp Co above bcc.", "The gap in r²SCAN is typically 20 to 30% too narrow, by our tests."], "caution": "Some of these results are doubtful; see the notes after them.", "values": {"host_band_gap_eV": 7.62, "stable_charges": [1, -1], "further_charges_may_be_stable": true, "transition_levels": [{"charges": "+1/-1", "above_valence_band_eV": 4.62, "below_conduction_band_eV": 3.0}], "formation_energy_with_fermi_level_at_valence_band_top_eV": {"+1": -2.61, "0": 2.09, "-1": 6.63}, "formation_energy_with_fermi_level_in_mid_gap_eV": 1.2, "growth_for_these_energies": {"favours_the_defect": "most", "chemical_potentials_from_elements_at_0_K_eV": {"Cl": -1.2, "O": -2.96}, "in_equilibrium_with": ["Cl₂ gas at 1000 K and 1 bar", "elemental P"]}, "capture_of_a_carrier": {"charge_before": -1, "captures": "hole", "zero_phonon_line_eV": 4.55, "relaxation_energy_eV": 1.71, "mean_phonon_energy_meV": 66, "huang_rhys_factor": 26.0, "classical_barrier_to_nonradiative_capture_eV": 1.18, "emission_peak_if_radiative_eV": 2.84, "emission_width_at_300_K_eV": 0.85}}, "structure": {"cell": {"a": 8.137, "b": 16.367, "c": 5.32}, "sites": [["P", "16b", 0.0802, 0.0753, 0], ["O", "8a", 0, 0, 0.1431], ["O", "16b", 0.0709, 0.3637, 0.4746], ["O", "16b", 0.0842, 0.3062, 0.0188]], "relaxed_in": "r²SCAN", "starting_structure": "a measured one from the Crystallography Open Database"}, "ground_state": {"method": "r²SCAN", "program": "our DFT code", "energy_above_hull_meV_per_atom": 7, "magnetic_order": "none"}, "notes_on_the_results": {"notes": ["Charges from +1 to −1 were calculated, in a supercell of 84 atoms whose images lie 10.6 Å apart. There, at one mean-value k-point, away from Γ, VASP relaxed 13 defect structures with PBEsol, and then, with r²SCAN, the best at each charge that the defect held. A relaxation stops, often at its first step in the second functional, once it is predicted to gain under 4 meV more in the first or 8 meV in the second, and that gain is counted. One that runs out of steps may have up to 50 meV left. The size correction (after Kumagai and Oba) uses a static permittivity of 3.5 to 5.6 by axis. Of three sites it is on the one that is lowest at a charge of +1, by 1.60 and 1.92 eV in PBEsol. Its other charges were started only there, and on another site its levels may differ.", "Aligned by the mean electrostatic potential, HSE06's valence-band top lies 0.85 eV below r²SCAN's, and its conduction-band bottom 0.42 eV above r²SCAN's, whose gap is 6.34 eV with the supercell's settings. Unless it is said below, a deep level stays put while those edges move, so its depth changes by that edge's shift.", "The level (+1/−1) takes more than one electron at once, but there the charge 0 lies 0.08 eV higher, so near that a negative U isn't shown.", "At a charge of +1, it has 1 P at 1.93 Å, where O had 1 P at 1.45 Å. At a charge of −1, it has 2 P at 2.39 to 2.90 Å and 3 O at 2.66 to 2.89 Å, where O had 1 P at 1.45 Å and 1 O at 3.05 Å, and lies 1.5 Å off the site.", "At a charge of −1 the defect can capture a hole from the valence-band top, which frees 4.55 eV. The atoms then move, by 4.5 amu^½ Å in mass-weighted distance, and give 1.71 eV to phonons, so the emission peaks at 2.84 eV. Of that relaxation, 0.36 eV is the correction for the cell's size, mostly for the ions' polarisation beyond it. The motion and its forces are only those within the cell. By the forces that set off that motion, the phonons' mean energy is 66 meV, and so the Huang–Rhys factor is 26. That makes the band 0.79 eV wide at half its height in the cold, and 0.85 eV at 300 K. The two states' parabolas cross 1.2 eV up, which is the classical barrier to capture without light. Any error in HSE06's gap passes into these energies. This capture is at the level (0/−1), 4.55 eV above the valence-band top and 3.07 eV below the conduction-band bottom. That isn't among the levels above, since the state at a charge of 0 misses being stable by 0.08 eV where it comes nearest. In that state, with one unpaired electron and 93% of the atoms' spin on one P, one Cl and one O, it has 1 P at 2.16 Å, where O had 1 P at 1.45 Å, and lies 1.0 Å off the site. Stiff modes rule the phonons' mean energy, so the Huang–Rhys factor is a lower bound. The hole is taken from its band's edge, though by this method it first traps itself in this crystal, by 1.31 eV, which would lower the zero-phonon line by as much. In our tests in GaN, this method's emission peaks were 0.15 to 0.9 eV too low.", "Cl₂ and O₂ are taken as no richer than at 1000 K and 1 bar, and all else is at 0 K. With the Fermi level less than 2.61 eV above the valence-band top, or less than 0.99 eV below the conduction-band bottom, its energy is below zero, so it would form until it had pushed the Fermi level back.", "Only the nearest neighbours are listed, so longer bonds may be left out. HSE06 often makes so wide a gap too narrow, by a few tenths of an eV or, in the widest, by over 2 eV, so levels may lie further from one edge or both than is given, and one just inside the true gap may be missed. The edges' error also passes into the formation energies of charged states, and of those with a shallow or localised carrier.", "The remaining notes are on the crystal's structure and ground state.", "The crystal lies 7 meV per atom above another structure of this formula, a measured one (COD 2003536) in space group Pnma, whose strongest bonds, judged by their lengths, form layers."]}, "run_times": {"this_property": ["Our DFT code, r²SCAN single point (14 atoms, 48 k-points): 12 s on 4 vCPUs (AMD EPYC).", "Our DFT code, HSE06 single point with band energies (14 atoms, 32 k-points, bands at 1 k-point): 31 s on 16 vCPUs (AMD EPYC).", "Our DFT code, r²SCAN single point with band energies (14 atoms, 96 k-points, bands at 4 k-points): 17 s on 4 vCPUs (AMD EPYC).", "Our DFT code, r²SCAN DFPT Γ-point phonons, permittivity and Born charges with their ground state (14 atoms, 48 k-points, further k-points of its own for the field's response): 18 s on 16 vCPUs (AMD EPYC).", "pydefect, finite-size charge corrections, 13 runs: 2 to 3 s each on 4 vCPUs, summing to 30 s.", "Its runs, timed or not, include those on the perfect crystal, and any on an element, but not those behind its hull of competing phases."]}}